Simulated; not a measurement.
{"formula": "Tl3CrSe3", "space_group": "P2_1/m", "property": "refractive index and optical absorption", "method": {"name": "r²SCAN+rVV10 by independent particles, moved to HSE06's gap, without excitons, local fields, phonons or spin–orbit coupling", "program": "dft", "known_error": "In our test on PbTe, whose gap spin–orbit coupling nearly closes, this method falsely made it a solar cell of 28% efficiency."}, "notes": ["In a magnet one shift for all transitions is crude, and those within an ion's own shell, which colour many such crystals, are missing. With Tl, spin–orbit coupling could lower the edge by anything from almost nothing to about 1.2 eV, and no value from this spectrum is corrected for that. If p, d or f levels of Tl form a band edge, spin–orbit coupling mixes them, which can brighten a weak or forbidden transition, though not one that parity forbids, and can shrink the spread between polarisations.", "Spin–orbit coupling, which is left out, may change the gap and this spectrum.", "HSE06 can open a false gap in a magnetic chalcogenide, pnictide or intermetallic compound of V, Cr, Fe, Co or Ni that is really a metal, or make a real gap far too wide: in one of our tests three times the measured one.", "The onsets share the error of HSE06's gap. In our tests on 44 magnetic insulators of 3d metals, HSE06 missed the measured gap, mostly an edge of absorption, by 0.7 eV on average, and was usually too wide.", "The remaining notes are on the crystal's structure and ground state.", "The ground state's band edges weren't searched for again with spin–orbit coupling, so its gap with that may be too wide. The ground state's two gaps alone don't show whether spin–orbit coupling has inverted the bands.", "r²SCAN+rVV10 can choose the wrong magnetic order, or give one to a crystal that really has none."], "caution": "Some of these results are doubtful; see the notes after them.", "structure": {"cell": {"a": 8.392, "b": 3.893, "c": 11.372, "beta": 88.59}, "sites": [["Tl", "2e", 0.1104, 0.25, 0.153], ["Tl", "2e", 0.141, 0.25, 0.6286], ["Tl", "2e", 0.666, 0.25, 0.6167], ["Cr", "2e", 0.6114, 0.25, 0.1137], ["Se", "2e", 0.1818, 0.25, 0.8936], ["Se", "2e", 0.5885, 0.25, 0.8932], ["Se", "2e", 0.5956, 0.25, 0.3415]], "relaxed_in": "r²SCAN+rVV10", "starting_structure": "a calculated one from the Alexandria database"}, "values": {"refractive_index_at_long_wavelengths": 3.53, "electronic_permittivity": 12.4, "refractive_index_at_589_nm": 4.18, "refractive_index_at_589_nm_by_polarisation": {"along b": 4.01, "nearly perpendicular to the ab plane": 4.16, "at 7° from a": 4.37}, "birefringence_at_long_wavelengths": 0.114, "birefringence_at_589_nm": 0.357, "abbe_number": null, "onset_of_direct_absorption_at_1_per_μm_eV": 1.26, "onset_above_band_gap_eV": 0.92, "onset_of_direct_absorption_at_10_per_μm_eV": 1.79, "direct_absorption_at_589_nm_per_μm": 27, "efficiency_of_an_ideal_solar_cell_0.5_μm_thick_by_direct_absorption_percent": 3.8}, "ground_state": {"method": "r²SCAN+rVV10", "program": "dft", "energy_above_hull_meV_per_atom": 18, "magnetic_order": "antiferromagnetic"}, "notes_on_the_results": {"notes": ["Spin–orbit coupling takes much of r²SCAN+rVV10's gap, so this spectrum, which lacks it, may be far from the real one.", "Every transition is moved up by 0.23 eV, which makes the least direct gap 0.81 eV, as in HSE06. The band gap in HSE06 is 0.34 eV, and without phonons nothing is absorbed between the two.", "The transition across r²SCAN+rVV10's least direct gap is weak: its Kane energy 2|p|²/m is 0.07 eV, as a mean over polarisations. The first transition at that point whose mean Kane energy is 1 eV or more lies 1.08 eV higher.", "Direct absorption that is under 1 per μm, but can still matter in a thick piece, begins at the least direct gap of 0.81 eV.", "Some polarisation reaches 1 per μm at 1.00 eV, and at 1.38 eV all of them do, a spread of 0.38 eV. The first polarisation lies along a and the last along b, 90° apart.", "Up to 8 eV, the mean ε₂, smoothed by 0.1 eV, has a peak of 15 at 3.1 eV.", "Light of 589 nm lies above the direct gap, so the index there is the real part of a complex one, which we haven't tested and which can change fast with the wavelength. The mean index doesn't rise from 656 nm to 486, where it is 4.63 and 4.06, so it has no Abbe number.", "Sunlight (AM1.5G) offers 68.1 mA/cm² above the band gap of 0.34 eV, of which a film 500 nm thick on a mirror, with no reflection at its front, absorbs 42.3 by direct transitions. With only the radiative loss of a perfect absorber with that gap, a film's efficiency would be 3.8%. With so indirect a gap a real film also absorbs with a phonon's help, as silicon does, and could be far more efficient.", "The remaining notes are on the crystal's structure and ground state.", "Calculated moments can open a gap as narrow as this crystal's in one that is really a metal, as r²SCAN's do in TaSe₂, though a real gap may also be wider."]}, "run_times": {"this_property": ["HSE06 single point with band energies, 3 runs (28 atoms, 10 k-points, spin-polarised): from 1.7 min (bands at 8 k-points) to 2.7 min (bands at 10 k-points) on 32 vCPUs (AMD EPYC), summing to 6.5 min.", "PBEsol+U single point (28 atoms, 6 k-points, spin-polarised): 8 s on 16 vCPUs (AMD EPYC).", "PBEsol+U single point, 5 runs (28 atoms, 6 k-points, spin-polarised): 19 to 35 s each on 4 vCPUs, summing to 1.9 min.", "PBEsol+U search for the lowest filling of the orbitals (28 atoms, 6 k-points, spin-polarised, light settings): 24 s on 4 vCPUs (Intel Xeon 6975P-C).", "HSE06 single point with band energies (28 atoms, 10 k-points, bands at 8 k-points, spin-polarised): 15 min on 32 vCPUs (AMD EPYC).", "r²SCAN+rVV10 single point with independent-particle optics (28 atoms, 60 k-points, 30-point k-mesh for the optics, 355 bands, k·p interpolation between the k-points, spin-polarised): 7.0 min on 16 vCPUs (Intel Xeon).", "r²SCAN+rVV10 single point with independent-particle optics (28 atoms, 60 k-points, 1 k-point for the optics, 63 empty bands, spin-polarised): 3.8 min on 16 vCPUs (Intel Xeon).", "Together these used 15 vCPU-hours."]}}